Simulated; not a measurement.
{"material": "RhBi2", "space_group": "P-1 (2)", "method": "Plane-wave PAW DFT in our DFT code, on a perfect, fully ordered crystal, which may really be disordered, or stable only at another pressure or temperature. The main method, r²SCAN, relaxed it at 0 K within its space group, and searched its primitive cell for a lower electronic or magnetic state. Its Fermi surface is in r²SCAN, PBEsol, LAK (the meta-GGA of Lebeda, Aschebrock and Kümmel), HSE06 and r²SCAN with spin–orbit coupling, all from that structure and any moments, with no further search. Spin–orbit coupling is left out unless it's named. The interpolated bands were cut into sheets at a row of energies, for a thermal mean at 295 K, and Chambers's formula was summed over the electrons' semiclassical orbits on them, without magnetic breakdown. Except in any section on phonons, the scattering isn't calculated. Every state is assumed to have either the same mean free path λ or the same relaxation time, whose size then cancels from the weak-field Hall coefficient.", "definitions": "The Hall tensor R is that of E = (R B) × J, and is negative for electrons. Its mean is a third of its trace. The Hall density is 1/|eR|, from that mean, and counts the carriers only for a single round pocket. ρλ is the resistivity times an equal path, and its mean is that of the mean conductivity. The Hall mobility is the size of the mean R over the mean resistivity, so in an anisotropic metal it mixes directions. It's left out where the anisotropy is extreme, or puts it above the mobility for every choice of axes. The ballistic conductance is per area of the named plane. x lies along a, y in the plane of a and b, and z at right angles to both.", "tests": "Our tests, as shares of a Hall tensor's largest component (or of 0.5e-10 m³/C, if that is more), for assumed scattering: in the main method, finer meshes and sheets moved about 4,000 metals' tensors at 0 K by a median 0.3%, about one in 100 by over 10%, and the worst by 56%. Our own sum over the triangles stands in for the orbits where the usual sheets failed, where ρλ differs over tenfold between directions, or where the tensors at 0 and 295 K lie very far apart. In PBEsol, VASP with BoltzTraP2 repeated 131 cells of up to 8 atoms within a median 2.5% for equal paths and 5% for equal times, though a tenth were over about 20% off, and the worst 73%. The finer settings moved the mean transverse magnetoresistance at 100 T nm by a median 0.3% of itself and up to 20%, where it's over 0.001%. HSE06's k-mesh is twice as coarse as the others', and neither it nor the phonons' meshes were tested.", "lab_check": "Our Hall coefficients missed their lab check, which was fixed beforehand for equal paths. In 15 nonmagnetic compounds at room temperature, two of them silicides and none an aluminide, the main method's differed from the measured ones by a median 59%, with one sign wrong, and 5 of 14 elements' signs were wrong too. For equal times the compounds' differed by 57%, with no sign wrong. With the phonons' own scattering they differed by 39%, with no sign wrong, in the 14 that gave a value. Most of the measurements are of films or were read off figures, and three doubtful ones were left out. Other studies of three of our worst misses, which we looked for only afterwards, differ from those used by up to tenfold and lie nearer to ours, so these figures may overstate our errors up to twofold.", "series": ["The Bi–Rh system: Hall coefficients"], "doubts": ["Dispersion may matter to its structure, and was left out, so any weakly bound layers or chains may lie too far apart.", "Some of these results are doubtful; see the notes after them."], "with_the_phonons'_scattering": "Its phonons weren't calculated, so its stability is unchecked too.", "Hall_coefficient_at_295_K_for_assumed_scattering_1e-10_m3_C": {"r²SCAN": {"equal_mean_free_paths": {"xx": 39.4, "xy": 6.63, "xz": 22.7, "yx": 14.1, "yy": -20.1, "yz": 5.46, "zx": 20.5, "zy": 0.351, "zz": 9.03, "mean": 9.45}, "equal_relaxation_times": {"xx": 47.3, "xy": 10.4, "xz": 27.8, "yx": 19.2, "yy": -25.7, "yz": 5.97, "zx": 22.4, "zy": -0.746, "zz": -0.972, "mean": 6.87}}, "PBEsol": {"equal_mean_free_paths": {"xx": 34.7, "xy": 5.59, "xz": 17.6, "yx": 11.9, "yy": -14.7, "yz": 4.61, "zx": 15.3, "zy": 1.0, "zz": 6.59, "mean": 8.87}, "equal_relaxation_times": {"xx": 37.7, "xy": 7.89, "xz": 21.1, "yx": 14.8, "yy": -19.5, "yz": 4.28, "zx": 16.8, "zy": -0.48, "zz": -1.33, "mean": 5.64}}, "LAK": {"equal_mean_free_paths": {"xx": 52.6, "xy": 8.67, "xz": 26.8, "yx": 18.8, "yy": -24.4, "yz": 5.83, "zx": 25.3, "zy": -2.02, "zz": 11.7, "mean": 13.3}, "equal_relaxation_times": {"xx": 64.5, "xy": 14.6, "xz": 35.3, "yx": 25.8, "yy": -29.5, "yz": 7.76, "zx": 29.5, "zy": -1.72, "zz": -0.055, "mean": 11.6}}, "HSE06": {"equal_mean_free_paths": {"xx": 72.0, "xy": 5.46, "xz": 29.0, "yx": 19.1, "yy": -16.6, "yz": 4.12, "zx": 26.2, "zy": -4.36, "zz": 10.5, "mean": 22.0}, "equal_relaxation_times": {"xx": 83.7, "xy": 12.9, "xz": 38.1, "yx": 28.0, "yy": -24.4, "yz": 7.71, "zx": 29.8, "zy": -2.07, "zz": -3.38, "mean": 18.6}}, "r²SCAN with spin–orbit coupling": {"equal_mean_free_paths": {"xx": 119.0, "xy": 18.0, "xz": 42.9, "yx": 30.5, "yy": -6.44, "yz": 6.2, "zx": 25.5, "zy": -0.481, "zz": 18.6, "mean": 43.8}, "equal_relaxation_times": {"xx": 87.7, "xy": 19.2, "xz": 45.5, "yx": 32.1, "yy": -41.8, "yz": 6.22, "zx": 22.3, "zy": -0.681, "zz": -4.7, "mean": 13.7}}}, "its_mean_for_equal_paths": {"sign": "All 5 methods with a value have it positive, though they share that assumption.", "range_across_methods_1e-10_m3_C": 34.9, "as_percent_of_their_mean_size": 180.0}, "from_that_mean": {"r²SCAN": {"sign": "as of holes", "Hall_density_1e22_per_cm3": 0.661, "Hall_density_per_atom": 0.174, "Hall_mobility_for_each_nm_of_path_cm2_V_s": 1.25}, "PBEsol": {"sign": "as of holes", "Hall_density_1e22_per_cm3": 0.704, "Hall_density_per_atom": 0.185, "Hall_mobility_for_each_nm_of_path_cm2_V_s": 1.32}, "LAK": {"sign": "as of holes", "Hall_density_1e22_per_cm3": 0.469, "Hall_density_per_atom": 0.124, "Hall_mobility_for_each_nm_of_path_cm2_V_s": 1.61}, "HSE06": {"sign": "as of holes", "Hall_density_1e22_per_cm3": 0.284, "Hall_density_per_atom": 0.0748, "Hall_mobility_for_each_nm_of_path_cm2_V_s": 2.54}, "r²SCAN with spin–orbit coupling": {"sign": "as of holes", "Hall_density_1e22_per_cm3": 0.142, "Hall_density_per_atom": 0.0375, "Hall_mobility_for_each_nm_of_path_cm2_V_s": 4.45}}, "by_band_in_r²SCAN_for_equal_paths": {"about": "The bands near the Fermi level, upwards in energy, but for those with next to no part. Two that a screw axis sticks together on a face of the zone count as one.", "bands": [{"percent_of_the_conductivity": 0.2, "part_of_the_mean_Hall_coefficient_1e-10_m3_C": 0.543}, {"percent_of_the_conductivity": 50.3, "part_of_the_mean_Hall_coefficient_1e-10_m3_C": 61.8}, {"percent_of_the_conductivity": 49.5, "part_of_the_mean_Hall_coefficient_1e-10_m3_C": -52.9}, {"percent_of_the_conductivity": 0.0, "part_of_the_mean_Hall_coefficient_1e-10_m3_C": -0.009}]}, "magnetoresistance": {"about": "The rise of the resistivity in a field, in % and to no finer than 0.001, for equal paths. It depends only on the field times the path. A mean is over fields and currents along x, y and z. These values have no lab check.", "transverse_mean": {"r²SCAN": {"100 T nm": 6.0, "1000 T nm": 140.0}, "PBEsol": {"100 T nm": 5.4, "1000 T nm": 130.0}, "LAK": {"100 T nm": 6.4, "1000 T nm": 150.0}, "HSE06": {"100 T nm": 6.5, "1000 T nm": 160.0}, "r²SCAN with spin–orbit coupling": {"100 T nm": 2.9, "1000 T nm": 96.0}}, "longitudinal_mean": {"r²SCAN": {"100 T nm": 2.8, "1000 T nm": 42.0}, "PBEsol": {"100 T nm": 2.6, "1000 T nm": 40.0}, "LAK": {"100 T nm": 3.0, "1000 T nm": 43.0}, "HSE06": {"100 T nm": 2.9, "1000 T nm": 42.0}, "r²SCAN with spin–orbit coupling": {"100 T nm": 1.3, "1000 T nm": 23.0}}, "in_r²SCAN_at_100_T_nm": {"field along x": {"current along x": 3.0, "current along y": 9.7, "current along z": 9.8}, "field along y": {"current along x": 3.2, "current along y": 2.3, "current along z": 5.3}, "field along z": {"current along x": 2.8, "current along y": 5.0, "current along z": 3.0}}}, "Fermi_surface": {"r²SCAN": {"rho_lambda_1e-16_ohm_m2": {"xx": 68.6, "xy": -13.1, "xz": 3.77, "yx": -13.1, "yy": 96.6, "yz": -6.14, "zx": 3.77, "zy": -6.14, "zz": 71.2, "mean": 75.3}, "mean_speed_1e5_m_s": 5.08, "ballistic_conductance_1e15_S_m2": {"(001)": 0.102, "(100)": 0.106, "(010)": 0.09, "(110)": 0.105, "(101)": 0.105, "(011)": 0.103, "(111)": 0.107}}, "PBEsol": {"rho_lambda_1e-16_ohm_m2": {"xx": 60.1, "xy": -12.1, "xz": 2.07, "yx": -12.1, "yy": 84.7, "yz": -4.7, "zx": 2.07, "zy": -4.7, "zz": 65.3, "mean": 67.1}, "mean_speed_1e5_m_s": 4.81, "ballistic_conductance_1e15_S_m2": {"(001)": 0.113, "(100)": 0.121, "(010)": 0.102, "(110)": 0.119, "(101)": 0.119, "(011)": 0.114, "(111)": 0.12}}, "LAK": {"rho_lambda_1e-16_ohm_m2": {"xx": 76.0, "xy": -15.2, "xz": 4.58, "yx": -15.2, "yy": 110.0, "yz": -9.63, "zx": 4.58, "zy": -9.63, "zz": 76.6, "mean": 82.8}, "mean_speed_1e5_m_s": 5.24, "ballistic_conductance_1e15_S_m2": {"(001)": 0.0946, "(100)": 0.0959, "(010)": 0.0821, "(110)": 0.0954, "(101)": 0.097, "(011)": 0.0959, "(111)": 0.0987}}, "HSE06": {"rho_lambda_1e-16_ohm_m2": {"xx": 79.8, "xy": -18.0, "xz": 5.84, "yx": -18.0, "yy": 119.0, "yz": -10.4, "zx": 5.84, "zy": -10.4, "zz": 79.3, "mean": 86.7}, "mean_speed_1e5_m_s": 6.12, "ballistic_conductance_1e15_S_m2": {"(001)": 0.0912, "(100)": 0.0916, "(010)": 0.0776, "(110)": 0.0907, "(101)": 0.0929, "(011)": 0.0917, "(111)": 0.0945}}, "r²SCAN with spin–orbit coupling": {"rho_lambda_1e-16_ohm_m2": {"xx": 78.3, "xy": -17.4, "xz": 2.28, "yx": -17.4, "yy": 118.0, "yz": 0.0464, "zx": 2.28, "zy": 0.0464, "zz": 118.0, "mean": 98.5}, "mean_speed_1e5_m_s": 3.65, "ballistic_conductance_1e15_S_m2": {"(001)": 0.0675, "(100)": 0.0887, "(010)": 0.0677, "(110)": 0.0843, "(101)": 0.0771, "(011)": 0.0692, "(111)": 0.0775}}}, "at_0_K": {"Hall_coefficient_1e-10_m3_C": {"r²SCAN": {"equal_mean_free_paths": {"xx": 50.8, "xy": 4.72, "xz": 27.0, "yx": 16.9, "yy": -26.7, "yz": 7.85, "zx": 24.9, "zy": 0.462, "zz": 14.8, "mean": 13.0}, "equal_relaxation_times": {"xx": 62.1, "xy": 9.62, "xz": 35.7, "yx": 23.5, "yy": -30.8, "yz": 7.97, "zx": 29.3, "zy": -1.53, "zz": 0.699, "mean": 10.7}}, "PBEsol": {"equal_mean_free_paths": {"xx": 47.8, "xy": 5.08, "xz": 21.9, "yx": 14.7, "yy": -16.6, "yz": 5.59, "zx": 19.5, "zy": 0.508, "zz": 9.98, "mean": 13.7}, "equal_relaxation_times": {"xx": 49.8, "xy": 6.57, "xz": 26.2, "yx": 17.7, "yy": -23.2, "yz": 5.24, "zx": 21.2, "zy": -1.41, "zz": -0.758, "mean": 8.6}}, "LAK": {"equal_mean_free_paths": {"xx": 62.3, "xy": 5.04, "xz": 33.6, "yx": 21.6, "yy": -35.0, "yz": 7.67, "zx": 32.4, "zy": -4.66, "zz": 14.6, "mean": 14.0}, "equal_relaxation_times": {"xx": 82.9, "xy": 14.8, "xz": 45.6, "yx": 31.8, "yy": -35.1, "yz": 10.4, "zx": 38.3, "zy": -2.67, "zz": 1.87, "mean": 16.6}}, "HSE06": {"equal_mean_free_paths": {"xx": 79.0, "xy": 1.14, "xz": 33.7, "yx": 20.7, "yy": -26.5, "yz": 4.21, "zx": 30.6, "zy": -7.67, "zz": 7.5, "mean": 20.0}, "equal_relaxation_times": {"xx": 99.0, "xy": 12.9, "xz": 44.7, "yx": 32.7, "yy": -28.7, "yz": 9.29, "zx": 34.7, "zy": -2.95, "zz": -3.37, "mean": 22.3}}, "r²SCAN with spin–orbit coupling": {"equal_mean_free_paths": {"xx": 164.0, "xy": 17.2, "xz": 50.8, "yx": 40.7, "yy": -6.88, "yz": 7.86, "zx": 33.8, "zy": -2.2, "zz": 31.5, "mean": 63.0}, "equal_relaxation_times": {"xx": 114.0, "xy": 15.4, "xz": 48.9, "yx": 39.4, "yy": -50.4, "yz": 5.72, "zx": 27.1, "zy": -4.14, "zz": -3.41, "mean": 20.0}}}, "largest_change_of_a_component_with_finer_meshes_and_sheets_in_r²SCAN": {"equal_mean_free_paths": {"1e-10_m3_C": 0.07, "percent_of_the_largest_component": 0.1}, "equal_relaxation_times": {"1e-10_m3_C": 0.17, "percent_of_the_largest_component": 0.3}}}, "copper_calculated_likewise": {"Hall_coefficient_at_295_K_1e-10_m3_C": {"with_the_phonons'_scattering": {"r²SCAN": -0.399, "PBEsol": -0.389, "RPBE": -0.477}, "equal_mean_free_paths": {"r²SCAN": -0.357, "PBEsol": -0.358, "LAK": -0.35, "HSE06": -0.375}, "equal_relaxation_times": {"r²SCAN": -0.452, "PBEsol": -0.453, "LAK": -0.444, "HSE06": -0.472}}, "transverse_magnetoresistance_at_100_T_nm_percent": {"r²SCAN": 0.027, "PBEsol": 0.027, "LAK": 0.027, "HSE06": 0.028}}, "structure_in_r²SCAN": {"conventional_cell": {"lengths_A": [6.9053, 7.1022, 7.1317], "angles_deg": [104.73, 98.86, 105.68]}, "primitive_vectors_A": [[6.9053, 0.0, 0.0], [-1.9192, 6.838, 0.0], [-1.0989, -2.1923, 6.6968]], "fractional_sites": [["Rh", 0.0408, 0.0376, 0.2135], ["Rh", 0.9592, 0.9624, 0.7865], ["Rh", 0.0424, 0.5948, 0.2159], ["Rh", 0.9576, 0.4052, 0.7841], ["Bi", 0.2128, 0.4314, 0.5046], ["Bi", 0.7872, 0.5686, 0.4954], ["Bi", 0.231, 0.9468, 0.5248], ["Bi", 0.769, 0.0532, 0.4752], ["Bi", 0.2417, 0.8074, 0.9843], ["Bi", 0.7583, 0.1926, 0.0157], ["Bi", 0.2552, 0.3296, 0.0405], ["Bi", 0.7448, 0.6704, 0.9595]]}, "notes_on_the_results": {"doubts": ["For a field along at least one axis, the Hall coefficient's sign depends on the scattering.", "In r²SCAN its bands' parts of the mean Hall coefficient for equal paths nearly cancel, so unequal scattering could change even its sign."]}, "run_times": ["r²SCAN relaxation of the crystal, with a search for lower electronic states, in our DFT code (12 atoms): 1,119 s on 32 vCPUs (Intel Xeon).", "r²SCAN Fermi sheets at 295 K, with their orbits in a magnetic field, in our DFT code (12 atoms): 407 s on 16 vCPUs (Intel Xeon).", "r²SCAN Fermi sheets at 0 K, with their orbits in a magnetic field, in our DFT code, 2 runs (12 atoms): 88 to 260 s each on 16 vCPUs (Intel Xeon).", "PBEsol Fermi sheets at 295 K, with their orbits in a magnetic field, in our DFT code (12 atoms): 386 s on 16 vCPUs (AMD EPYC 9755).", "PBEsol Fermi sheets at 0 K, with their orbits in a magnetic field, in our DFT code (12 atoms): 58 s on 16 vCPUs (AMD EPYC).", "LAK Fermi sheets at 295 K, with their orbits in a magnetic field, in our DFT code (12 atoms): 296 s on 16 vCPUs (Intel Xeon).", "LAK Fermi sheets at 0 K, with their orbits in a magnetic field, in our DFT code (12 atoms): 284 s on 16 vCPUs (Intel Xeon).", "HSE06 Fermi sheets at 295 K, with their orbits in a magnetic field, in our DFT code (12 atoms): 354 s on 16 vCPUs (AMD EPYC).", "HSE06 Fermi sheets at 0 K, with their orbits in a magnetic field, in our DFT code (12 atoms): 413 s on 16 vCPUs (Intel Xeon).", "r²SCAN with spin–orbit coupling Fermi sheets at 295 K, with their orbits in a magnetic field, in our DFT code (12 atoms): 516 s on 16 vCPUs (Intel Xeon).", "r²SCAN with spin–orbit coupling Fermi sheets at 0 K, with their orbits in a magnetic field, in our DFT code (12 atoms): 586 s on 16 vCPUs (Intel Xeon)."]}